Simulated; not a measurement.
{"formula": "Li2VWO6", "space_group": "P1", "property": "band gap", "method": {"name": "HSE06, without phonons or spin–orbit coupling, but for the values that name the coupling", "program": "dft", "known_error": "In our tests on seven magnetic oxides of Ti or V, HSE06's gap was 0.9 to 2.2 eV wider than the measured one."}, "notes": ["Whether the gap is direct is judged in the zone of the magnetic cell, which is twice as large as the crystal's primitive cell and folds its bands.", "Excitations within a partly filled d shell can absorb light far below this gap.", "That is with the moments along c, and is only an estimate, since a magnet's band edges may be other states in the two methods.", "The remaining notes are on the crystal's structure and ground state.", "r²SCAN+U can choose the wrong magnetic order, or give one to a crystal that really has none.", "A U can give moments to a compound with one d electron that really has none, as it does the metal SrVO₃, and VO₂, whose ions really pair."], "values": {"band_gap_eV": 2.74, "gap_type": "indirect", "least_direct_gap_eV": 2.83, "band_gap_with_spin_orbit_eV": 2.68, "sizes_of_the_largest_moments_within_atomic_spheres_μB": {"V": 0.72}}, "structure": {"cell": {"a": 4.976, "b": 5.06, "c": 5.365, "alpha": 61.03, "beta": 62.71, "gamma": 61.02}, "sites": [["Li", "1a", 0, 0, 0], ["Li", "1a", 0.4707, 0.5031, 0.5051], ["V", "1a", 0.7751, 0.8016, 0.6528], ["W", "1a", 0.2522, 0.3025, 0.1481], ["O", "1a", 0.0591, 0.4073, 0.8532], ["O", "1a", 0.1606, 0.9163, 0.3437], ["O", "1a", 0.423, 0.639, 0.8589], ["O", "1a", 0.5401, 0.1505, 0.3565], ["O", "1a", 0.6708, 0.0285, 0.8529], ["O", "1a", 0.9099, 0.5415, 0.3559]], "relaxed_in": "r²SCAN+U (U = 1 eV on V and 3 eV on W)", "starting_structure": "a calculated one from the Alexandria database"}, "ground_state": {"method": "r²SCAN+U", "program": "dft", "energy_above_hull_meV_per_atom": 34, "band_gap_eV": 1.34, "band_gap_with_spin_orbit_eV": 1.28, "magnetic_order": "antiferromagnetic"}, "notes_on_the_results": {"notes": ["The gap with spin–orbit coupling is HSE06's, less the 0.06 eV that the coupling takes from the gap in r²SCAN+U on this structure."]}, "run_times": {"this_property": ["HSE06 single point with band energies (20 atoms, 40 k-points, bands at 6 k-points, spin-polarised): 74 s on 16 vCPUs (Intel Xeon)."]}}